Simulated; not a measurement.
{"formula": "SrNi2SnSb", "space_group": "P4/nmm", "property": "plasma frequency and Fermi velocity", "method": {"name": "r²SCAN", "program": "The DFT code and BoltzTraP2 26.3.1", "known_error": "In our tests on 28 metals, its plasma frequencies missed the measured ones by 13% in the median and were mostly too high, most of all in the magnets Fe and FeSn, at 1.7 and 2.6 times the measured."}, "notes": ["BoltzTraP2 interpolated the bands from 1650 irreducible k-points. The sums over the Fermi surface are at 300 K, without spin–orbit coupling. The plasma frequency is Drude's, unscreened. All electrons are taken to have one mean free path λ, which isn't calculated. Correlations that make electrons heavier are left out."], "values": {"plasma_frequency_eV": 4.56, "rms_fermi_velocity_1e5_m_per_s": 5.5, "resistivity_times_mean_free_path_1e-16_ohm_m2": 13.5, "lowest_plasma_frequency_eV": 4.05, "highest_plasma_frequency_eV": 4.8, "resistivity_times_mean_free_path_along_best_axis_1e-16_ohm_m2": 12.2, "resistivity_times_mean_free_path_along_worst_axis_1e-16_ohm_m2": 17.4}, "structure": {"origin_choice": 2, "cell": {"a": 4.44, "c": 10.387}, "sites": [["Sr", "2c", 0.25, 0.25, 0.2412], ["Ni", "2a", 0.75, 0.25, 0], ["Ni", "2c", 0.25, 0.25, 0.6297], ["Sn", "2b", 0.75, 0.25, 0.5], ["Sb", "2c", 0.25, 0.25, 0.8761]], "relaxed_in": "r²SCAN", "starting_structure": "a calculated one from the Open Quantum Materials Database"}, "ground_state": {"method": "r²SCAN", "program": "dft", "energy_above_hull_meV_per_atom": 46, "magnetic_order": "none"}, "notes_on_the_results": {"notes": ["The plasma frequency is 4.80 eV in the ab plane and 4.05 along c, with a root mean square of 4.56. On their own k-mesh, these sums have 0.54 states per eV and atom at the Fermi level.", "The resistivity times λ is 12.2 × 10⁻¹⁶ Ω m² in the ab plane and 17.4 along c, with a harmonic mean of 13.5."]}, "run_times": {"this_property": ["r²SCAN single point with band energies (10 atoms, 256 k-points, bands at 50 k-points): 31 s on 4 vCPUs (AMD EPYC).", "r²SCAN single point with band energies, 9 runs (10 atoms, 256 k-points): from 11 s (bands at 105 k-points) to 31 s (bands at 320 k-points) on 16 vCPUs (AMD EPYC), summing to 3.4 min.", "BoltzTraP2, band interpolation and Boltzmann transport, 5 runs (10 atoms, 7 bands): from 4 s (50 irreducible k-points) to 18 s (1,650 irreducible k-points) on 4 vCPUs (AMD EPYC), summing to 41 s.", "Together these used 58 vCPU-minutes."]}}